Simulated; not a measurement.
{"formula": "CrAl4", "space_group": "I4/m", "property": "optical response and colour of a metal", "method": {"name": "r²SCAN", "program": "dft", "known_error": "In our tests on 21 metals, its reflectance near 633 nm missed the measured one by 4 percentage points in the median, but by 19 to 28 in copper, TiN and AuAl₂, and in an earlier test by 38 in VN."}, "notes": ["The spectrum is that of independent particles, without local fields or spin–orbit coupling. The free electrons' damping isn't calculated, but taken as 0.1 eV. The transitions between bands are smeared by 0.1 eV, and their lifetimes, which would smooth peaks and dips, are left out.", "A reflectance is a flat surface's at normal incidence, and the colour is that of its mirror reflection in daylight. They and ε are means over polarisations. The film is free-standing and has that mean ε, and the sunlight is AM1.5G. The sphere is far smaller than the wavelength, and a value for a range is a mean over photon energy. The dip is the lowest clear local minimum from 390 to 750 nm, and its place is only rough.", "These are the figures of the magnetic order that is given, and can change much with that order. The plasma energy and colour can be far off if the moments are false.", "The lowest plasmon is taken as the first energy at which ε₁ rises through zero with an ε₂ under 2, or under 5 if that zero is sharp. The strongest peak of energy loss can lie far higher. Over 8 eV ε₁ often grazes zero, so the plasmon can be many eV wide, and another zero could have counted. Its energy hasn't been tested against measurement.", "The remaining notes are on the crystal's structure and ground state.", "r²SCAN puts the magnetic metals Cr, Fe and Co too low in energy beside many of their compounds, so one that has been made can seem unstable, most of all where that element is among its competing phases.", "r²SCAN can give a metal moments that are too large, or that the real one lacks, and can choose the wrong order."], "values": {"unscreened_plasma_energy_of_free_electrons_eV": 4.0, "least_unscreened_plasma_energy_over_polarisations_eV": 3.87, "polarisation_of_plasmon_and_onset": "none, as they are those of the mean ε", "lowest_plasmon_eV": 16.85, "interband_onset_eV": null, "reflectance_percent": {"450 nm": 63, "550 nm": 62, "633 nm": 64, "650 nm": 64}, "permittivity_at_633_nm": {"ε1": -4.6, "ε2": 35}, "dip_in_reflectance": {"wavelength_nm": 500, "reflectance_percent": 58}, "interband_ε2": {"0.5 eV": 64, "0.75 eV": 60, "1 eV": 71, "1.25 eV": 58, "1.5 eV": 44, "2 eV": 34, "3 eV": 25, "5 eV": 9.5}, "plasmonic_quality_−ε1/ε2_at_633_nm": 0.13, "colour_CIELAB": {"L*": 83, "a*": 4, "b*": 0, "C*": 4}, "sunlight_absorbed_by_an_opaque_piece_percent": 34, "daylight_through_a_10_nm_film_percent": 15, "width_of_hyperbolic_range_eV": 0.0, "absorption_of_a_small_sphere_in_water_um2_per_um3": {"400 to 700 nm": 9.3, "700 to 1350 nm": 2.9}, "mean_interband_ε2_from_800_to_2500_nm": 59}, "structure": {"cell": {"a": 6.296, "c": 3.793}, "sites": [["Cr", "2a", 0, 0, 0], ["Al", "8h", 0.2035, 0.3952, 0]], "relaxed_in": "r²SCAN", "starting_structure": "a calculated one from the Alexandria database"}, "ground_state": {"method": "r²SCAN", "program": "dft", "energy_above_hull_meV_per_atom": 58, "magnetic_order": "antiferromagnetic"}, "notes_on_the_results": {"notes": ["The free electrons' plasma energy is 4.00 eV (3.9 across c and 4.3 along c). The mean ε₁ first rises through zero at 0.58 eV, but with an ε₂ of 69 that is too damped to count as a plasmon. The lowest zero that is sharp, or has little loss, is the plasmon at 16.85 eV.", "The mean ε₂ of the transitions between bands is already over 1 at 0.3 eV, the lowest energy that is looked at, so no onset is given. A clear window, in which it stays under 1 just above the plasmon, is looked for only where the plasmon lies under 5 eV.", "At 633 nm, depending on the polarisation, it reflects 65% across c and 62% along c, a contrast of 3 points.", "The absorption of a small sphere of it in water has no strong, clear peak between 0.5 and 5 eV, but rises to 45 μm² per μm³ by 5 eV. The sphere's plasmon needs ε₁ near −3.5 and a small ε₂.", "From 1.00 eV to 1.32 eV, ε₁ is negative for one polarisation and positive for another, and that is the widest of several such stretches. But to count as hyperbolic it has to be larger in size than ε₂ in both, and no such range is 0.05 eV wide. Within that stretch it comes nearest at 1.10 eV, where ε is 10 + 64i across c and −13 + 81i along c."]}, "run_times": {"this_property": ["r²SCAN single point with independent-particle optics (10 atoms, 576 k-points, 144-point k-mesh for the optics, 85 bands, k·p interpolation between the k-points, spin-polarised): 25 s on 16 vCPUs (AMD EPYC)."]}}